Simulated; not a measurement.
{"formula": "LaZnZr2N4", "space_group": "Cmcm", "property": "relaxed structure and formation energy", "method": {"name": "r²SCAN", "program": "dft", "known_error": "On compounds other than oxides and halides in our tests, it missed measured formation enthalpies by 0.06 eV per atom and volumes by 1.6% on average. Its competing phases and elements may have used any of our builds. Put on one zero, their energies agreed within 0.13 meV per atom in nine of ten, but about one magnetic run in fifty ended in another state."}, "notes": ["A learned potential took the relaxation's first steps, and DFT finished it. No distortion of lower symmetry was looked for, except any that an order of spins or orbitals brings, so the crystal may be unstable against one.", "The hull is built from a list of measured and predicted phases of these elements, in the same method. Most of those were relaxed by a learned potential and then loosely by DFT, which in a few left the potential's cell as it was.", "In our tests the cohesive energies of 22 transition metals missed by 0.4 eV per atom on average, and a compound carries its elements' errors in proportion.", "The states at the Fermi level are averaged over about 0.1 eV.", "A label such as N1 counts that element's sites, in the structure's order.", "Our list of phases has no other structure of this formula, so none was compared."], "structure": {"cell": {"a": 3.345, "b": 11.13, "c": 11.267}, "sites": [["La", "4c", 0, 0.1063, 0.25], ["Zn", "4c", 0, 0.8383, 0.25], ["Zr", "8f", 0, 0.3708, 0.046], ["N", "4a", 0, 0, 0], ["N", "4c", 0, 0.4363, 0.25], ["N", "8f", 0, 0.2695, 0.6111]], "relaxed_in": "r²SCAN", "before_relaxation": {"source": "a calculated one from the Alexandria database", "space_group": "Cmcm", "cell": {"a": 3.357, "b": 11.201, "c": 11.358}, "sites": [["La", "4c", 0, 0.1074, 0.25], ["Zn", "4c", 0, 0.84, 0.25], ["Zr", "8f", 0, 0.3709, 0.0456], ["N", "4a", 0, 0, 0], ["N", "4c", 0, 0.4395, 0.25], ["N", "8f", 0, 0.2704, 0.612]]}}, "values": {"formation_energy_eV_per_atom": -1.474, "energy_above_hull_meV_per_atom": 30, "cohesive_energy_eV_per_atom": 5.97, "band_gap_eV": 0.0, "states_at_fermi_level_per_eV_per_atom": 0.17, "unenhanced_sommerfeld_coefficient_mJ_per_K2_per_mol_of_atoms": 0.39, "density_g_per_cm3": 7.01, "volume_Å3_per_atom": 13.11, "magnetic_order": "none", "dimensions_of_bonding": 3, "is_polar": false, "nearest_neighbours_Å": {"Zn–N": 1.97, "Zr–N": 2.1, "La–N": 2.53}, "neighbours": {"La": "8 N (2 at 2.53, 4 at 2.68 and 2 at 3.06 Å), 3 Zn (1 at 2.98 and 2 at 3.08 Å), 2 La at 3.34 Å and 6 Zr (2 at 3.73 and 4 at 3.74 Å) [1 more N at 3.67 Å]", "Zn": "4 N (2 at 1.97 and 2 at 2.00 Å), 4 Zr at 2.87 Å and 3 La (1 at 2.98 and 2 at 3.08 Å) [ZnN₄ tetrahedron, angles 105 to 114°]", "Zr": "6 N at 2.10 to 2.41 Å, 2 Zn at 2.87 Å, 5 Zr (1 at 3.06, 2 at 3.33 and 2 at 3.34 Å) and 3 La (1 at 3.73 and 2 at 3.74 Å) [ZrN₆ octahedron, uneven bonds, angles 85 to 99°]", "N1": "4 Zr at 2.27 Å and 2 La at 3.06 Å", "N2": "2 Zn at 2.00 Å (114° apart), 2 Zr at 2.41 Å and 2 La at 2.53 Å", "N3": "1 Zn at 1.97 Å, 3 Zr (1 at 2.10 and 2 at 2.40 Å) and 2 La at 2.68 Å"}, "shortest_distances_of_other_pairs_Å": {"Zn–Zn": 3.34}, "lowest_mixture_of_other_formulas": [{"formula": "LaZr4N6", "space_group": "Cmcm", "share_of_atoms": 0.583, "formation_energy_eV_per_atom": -1.876, "structure_is_from": "Alexandria"}, {"formula": "La2Zn2N3", "space_group": "C2/m", "share_of_atoms": 0.247, "formation_energy_eV_per_atom": -0.95, "structure_is_from": "Alexandria"}, {"formula": "ZnZrN2", "space_group": "P3m1", "share_of_atoms": 0.151, "formation_energy_eV_per_atom": -1.123, "structure_is_from": "the Materials Project"}, {"formula": "LaZn13", "space_group": "Fm-3c", "share_of_atoms": 0.018, "formation_energy_eV_per_atom": -0.249, "structure_is_from": "the Materials Project"}], "energy_above_that_mixture_meV_per_atom": 30}, "notes_on_the_results": {"notes": ["Through its 8 N, La shares faces with 2 La, edges with 3 Zn and 10 Zr, and corners with 2 La, 2 Zn and 4 Zr. Through its 4 N, Zn shares edges with 3 La and 4 Zr, and corners with 2 La, 2 Zn (Zn–N–Zn 114°) and 2 Zr. Through its 6 N, Zr shares edges with 5 La, 2 Zn and 5 Zr, and corners with 2 La, 1 Zn and 3 Zr (Zr–N–Zr 145 to 180°).", "The formation energy is relative to double hcp La, hcp Zn, ω-Zr (lower in r²SCAN than its usual form) and N₂ molecules.", "No lower state came from starting with parallel spins."]}, "run_times": {"relaxation_and_ground_state": ["The learned potential PET-MAD, first guess at the structure, which DFT may not use (16 atoms): 13 s on 4 vCPUs (Intel Xeon).", "r²SCAN single point, 2 runs (16 atoms): 15 s (192 k-points, light settings) and 16 s (48 k-points, spin-polarised) on 4 vCPUs (AMD EPYC).", "r²SCAN single point, 3 runs (16 atoms): from 11 s (192 k-points, spin-polarised, light settings) to 15 s (450 k-points) on 16 vCPUs (AMD EPYC), summing to 37 s.", "r²SCAN relaxation (16 atoms, 192 k-points, 6 steps): 16 s on 16 vCPUs (AMD EPYC).", "r²SCAN single point with band energies (16 atoms, 240 k-points, bands at 206 k-points): 17 s on 16 vCPUs (AMD EPYC).", "Together these used 22 vCPU-minutes."]}}